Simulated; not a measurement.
{"formula": "CaVP4O12", "space_group": "C2/c", "property": "Bader charges", "method": {"name": "r²SCAN+U (U = 1 eV on V), with Bader's analysis of the density", "program": "our DFT code", "known_error": "In our tests on over 100 crystals, our DFT code's and VASP's mean charges of an element differed by 0.01 e in the median, and by about 0.3 e at most, in perchlorates, where our DFT code's match a calculation with all the electrons."}, "notes": ["Sites are numbered by element in the order of the structure's list, and are given only where an element's atoms differ by 0.05 e or more.", "A Bader charge is not an oxidation state: in a salt it's usually smaller, and in an alloy it also counts how the atoms share the space.", "Our own script averages the atoms' charges, and gives any maximum of the density on a bond between two like atoms of a non-metal or metalloid to those atoms.", "The remaining notes are on the crystal's structure and ground state.", "In our tests on oxides, the gap in r²SCAN with a U missed measured ones by 0.5 eV on average, and was about as often too wide as too narrow.", "r²SCAN+U can choose the wrong magnetic order, or give one to a crystal that really has none."], "caution": "The crystal's structure or ground state is in some doubt; see the notes after the results.", "structure": {"cell": {"a": 12.286, "b": 8.726, "c": 10.083, "beta": 118.83}, "sites": [["Ca", "4e", 0, 0.5491, 0.25], ["V", "4c", 0.25, 0.25, 0], ["P", "8f", 0.0045, 0.2214, 0.4721], ["P", "8f", 0.1908, 0.0034, 0.6947], ["O", "8f", 0.0379, 0.3607, 0.4178], ["O", "8f", 0.0534, 0.2394, 0.9265], ["O", "8f", 0.0841, 0.1164, 0.1703], ["O", "8f", 0.1256, 0.1168, 0.5534], ["O", "8f", 0.2119, 0.4198, 0.8276], ["O", "8f", 0.2311, 0.0834, 0.8393]], "relaxed_in": "r²SCAN+U (U = 1 eV on V)", "starting_structure": "a calculated one from the Materials Project"}, "values": {"mean_charges_e": {"Ca": 1.68, "V": 1.62, "P": 3.89, "O": -1.57}, "charges_of_unlike_sites_e": {"O1": -1.54, "O2": -1.56, "O3": -1.6, "O4": -1.61, "O5": -1.56, "O6": -1.55}, "mean_basin_volumes_Å3": {"Ca": 11.9, "V": 10.2, "P": 2.9, "O": 16.5}}, "ground_state": {"method": "r²SCAN+U", "program": "our DFT code", "energy_above_hull_meV_per_atom": 10, "magnetic_order": "ferromagnetic", "kind_of_order_is_decided_in_this_method": false}, "notes_on_the_results": {"notes": ["The basins leave out 2% of the cell, where the density is under 0.001 electrons per bohr³.", "The remaining notes are on the crystal's structure and ground state.", "The magnetic order is undecided, since the lowest states are too close to rank with confidence.", "The gap depends on the order: in r²SCAN+U and on the same k-points, another state, with opposed spins and no net moment, has a gap that is 0.15 eV wider."]}, "run_times": {"this_property": ["Our DFT code, r²SCAN+U single point with Bader charges (36 atoms, 84 k-points, spin-polarised): 67 s on 16 vCPUs (AMD EPYC)."]}}